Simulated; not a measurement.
{"formula": "Sr2Cu2SeSF2", "space_group": "P4mm", "property": "electronic permittivity and Born charges", "method": {"name": "HSE06 perturbation theory, with the ions held, on the structure from r²SCAN", "program": "dft", "known_error": "In our tests of HSE06 on 19 crystals without moments, the electronic permittivity was typically 2% from the measured one, and at worst 35% too low."}, "notes": ["The indices and the reflectance, at normal incidence, hold well below the gap and above the vibrations, and the polarisability is by Clausius and Mossotti's relation. A single permittivity is a mean over directions, and the single index and the reflectance follow from the mean electronic permittivity. The principal indices are listed lowest first, and the birefringence is their spread.", "Tensors have x along a and y in the plane of a and b, and a Born tensor is that of the atom at its site's listed position, with a row for each direction of the field. An element's sites are numbered in the structure's order.", "The structure's stability wasn't tested in HSE06.", "The remaining notes are on the crystal's structure and ground state.", "r²SCAN puts Cu's and Ag's filled d levels too high, so such a compound's gap is typically 0.6 to 1.1 eV too narrow, and can close."], "structure": {"cell": {"a": 3.991, "c": 8.773}, "sites": [["Sr", "1a", 0, 0, 0], ["Sr", "1b", 0.5, 0.5, 0.3293], ["Cu", "2c", 0.5, 0, 0.6815], ["Se", "1a", 0, 0, 0.5036], ["S", "1b", 0.5, 0.5, 0.8316], ["F", "2c", 0.5, 0, 0.164]], "relaxed_in": "r²SCAN", "starting_structure": "a calculated one from the Open Quantum Materials Database"}, "values": {"electronic_permittivity": 4.75, "refractive_index": 2.18, "principal_refractive_indices": [1.969, 2.278, 2.278], "birefringence": 0.309, "reflectance_below_the_gap": 0.138, "electronic_polarisability_Å3_per_formula_unit": 18.5, "electronic_permittivity_tensor": [[5.19, 0, 0], [0, 5.19, 0], [0, 0, 3.88]], "born_charges_e": [{"site": "Sr1", "mean": 2.83, "tensor": [[2.61, 0, 0], [0, 2.61, 0], [0, 0, 3.27]]}, {"site": "Sr2", "mean": 2.75, "tensor": [[2.59, 0, 0], [0, 2.59, 0], [0, 0, 3.08]]}, {"site": "Cu", "mean": 0.78, "tensor": [[1.01, 0, 0], [0, 0.98, 0], [0, 0, 0.36]]}, {"site": "Se", "mean": -1.93, "tensor": [[-2.24, 0, 0], [0, -2.24, 0], [0, 0, -1.31]]}, {"site": "S", "mean": -2.01, "tensor": [[-2.33, 0, 0], [0, -2.33, 0], [0, 0, -1.38]]}, {"site": "F", "mean": -1.61, "tensor": [[-1.32, 0, 0], [0, -1.3, 0], [0, 0, -2.19]]}]}, "ground_state": {"method": "r²SCAN", "program": "dft", "energy_above_hull_meV_per_atom": 2, "magnetic_order": "none"}, "run_times": {"this_property": ["HSE06 single point (8 atoms, 32 k-points): 10 s on 16 vCPUs (AMD EPYC).", "HSE06 DFPT permittivity and Born charges with their ground state (8 atoms, 32 k-points, 128-point k-mesh for the field's response in a reduced basis, 864-point k-mesh for the sum of the electric susceptibility, 18-point k-mesh for the exact exchange in that response): 7.6 min on 32 vCPUs (AMD EPYC).", "Together these used 4.1 vCPU-hours."]}}